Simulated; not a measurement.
{"formula": "Ag4P2S7", "space_group": "C2/c", "property": "point defect", "of": {"defect": "Br on S's site", "site": ["S", "8f", 0.0047, 0.3654, 0.5993]}, "method": {"name": "HSE06 supercell at one k-point, with the atoms held where r²SCAN left them after a search in PBEsol, and corrected for its size", "program": "VASP 6.6.1, with our DFT code for the band gap and the permittivities, and pydefect 0.10.1 for the correction"}, "notes": ["Only the nearest neighbours are listed, so longer bonds may be left out.", "The remaining notes are on the crystal's structure and ground state.", "r²SCAN puts Cu's and Ag's filled d levels too high, so such a compound's gap is typically 0.6 to 1.1 eV too narrow, and can close."], "caution": "Some of these results are doubtful; see the notes after them.", "structure": {"cell": {"a": 10.881, "b": 6.547, "c": 16.333, "beta": 106.73}, "sites": [["Ag", "8f", 0.0394, 0.2153, 0.0538], ["Ag", "8f", 0.2421, 0.2084, 0.662], ["P", "8f", 0.1088, 0.1779, 0.8567], ["S", "4e", 0, -0.0024, 0.25], ["S", "8f", 0.0047, 0.3654, 0.5993], ["S", "8f", 0.1731, 0.064, 0.4359], ["S", "8f", 0.2439, 0.1786, 0.1766]], "relaxed_in": "r²SCAN", "starting_structure": "a measured one from the Crystallography Open Database"}, "values": {"host_band_gap_eV": 2.9, "stable_charges": null, "transition_levels": [{"charges": "+1/-1", "above_valence_band_eV": null, "below_conduction_band_eV": null}, {"charges": "-1/-3", "above_valence_band_eV": null, "below_conduction_band_eV": null}]}, "ground_state": {"method": "r²SCAN", "program": "our DFT code", "energy_above_hull_meV_per_atom": 0, "magnetic_order": "none"}, "notes_on_the_results": {"notes": ["Charges from +1 to −3 were calculated, in a supercell of 78 atoms whose images lie 10.9 Å apart. There, at one mean-value k-point, away from Γ, VASP relaxed 19 defect structures with PBEsol, and then, with r²SCAN, the best at each charge that the defect held. A relaxation stops, often at its first step in the second functional, once it is predicted to gain under 4 meV more in the first or 8 meV in the second, and that gain is counted. One that runs out of steps may have up to 50 meV left. The size correction (after Kumagai and Oba) uses a static permittivity of 8.6 to 11.7 by axis. Of three sites it is on the one that is lowest at a charge of +1, by 0.04 and 0.67 eV in PBEsol. Its other charges were started only there, and on another site its levels may differ. Of the four sites that S has, only three were calculated.", "VASP then ran HSE06 on four of the defect's structures and on the perfect cell, with the atoms held. Those are the states that were stable in r²SCAN or might become so, and the hybrid hasn't tested any other charge. The valence-band top is the perfect cell's highest level, moved by r²SCAN's step from its k-point to the true top, and the gap of 2.9 eV is HSE06's by our DFT code.", "The study in r²SCAN has these doubts. At a charge of −3, but for the move of the conduction-band bottom to HSE06's, electrons are bound hardly more deeply than in the perfect crystal, if at all, and may lie on the host. So that charge isn't counted. There is only a bound on the energy at a charge of 0, so the levels on either side aren't settled, and nor is the energy in mid-gap. Whether a charge more negative than −1 is stable isn't known, since that turns on an energy that this method can't give. The hybrid ran only on its structures, so a level beside a charge of −3 isn't settled here either.", "As the Fermi level rises through the gap, the defect's charge seems to go from +1 to −1, then −3. (+1/−1) isn't settled: at a charge of 0, the search for a trapped hole found only one that has at most a quarter of its orbital on any one atom, and whose depth this method can't give. Such a carrier can still be a small polaron that one atom shares with its neighbours. By r²SCAN or r²SCAN+rVV10, with the self-interaction taken out, most that we examined had over two thirds of their orbital on seven atoms. Whatever that state's energy, the charges +1 and −1 cross 1.55 eV above the valence-band top and 1.35 eV below the conduction-band bottom, so the acceptor level is at least that deep. The charge of +1 may not be stable at all, since the state at a charge of 0 may lie lower. (−1/−3) isn't settled, and came out 2.63 eV above the valence-band top and 0.27 eV below the conduction-band bottom. It takes more than one electron at once (negative U), and there the charge −2 lies 0.21 eV higher.", "Counting from the valence-band top, the study from r²SCAN's energies, in the same gap, has (+1/−1) unsettled at 1.45 eV; (−1/−3) at 2.50 eV. Not all of that study's levels are settled.", "At a charge of +1, it has 1 P at 2.24 Å, where S had 1 P at 2.01 Å and 2 Ag at 2.60 to 2.69 Å (of which 2 Ag are now 3.26 to 3.33 Å away), and one Ag atom has moved 1.0 Å away from the defect's site. At a charge of −1, it has 3 Ag at 2.76 Å, where S had 1 P at 2.01 Å and 3 Ag at 2.60 to 2.90 Å (of which 1 P is now 3.57 Å away), and lies 0.6 Å off the site, and one P atom has moved 1.3 Å away from the defect's site. At a charge of −3, it has 4 Ag at 2.68 to 3.13 Å, where S had 1 P at 2.01 Å and 2 Ag at 2.60 to 2.69 Å (of which 1 P is now 3.86 Å away), and lies 0.8 Å off the site, and one P atom has moved 1.6 Å away from the defect's site.", "At a charge of −3 at least one starting structure didn't settle, or rearranged the whole cell, and is left out. That near the conduction-band bottom, and at so high a charge, (−1/−3) may not lie in the gap at all, given the error of the correction for the cell's size.", "HSE06 often makes so wide a gap too narrow, by a few tenths of an eV or, in the widest, by over 2 eV, so levels may lie further from one edge or both than is given, and one just inside the true gap may be missed."], "on_the_method": {"known_error": "Twenty donors' levels were 0.13 eV from measured ones on average, but the eight deeper than 0.1 eV were 0.3 off and the worst 1.2."}}, "run_times": {"this_property": ["Our DFT code, r²SCAN single point (26 atoms, 15 k-points): 15 s on 4 vCPUs (AMD EPYC).", "Our DFT code, HSE06 single point with band energies (26 atoms, 15 k-points, bands at 2 k-points): 4.5 min on 16 vCPUs (AMD EPYC).", "Our DFT code, r²SCAN single point with band energies (26 atoms, 36 k-points, bands at 4 k-points): 11 s on 16 vCPUs (AMD EPYC).", "Our DFT code, r²SCAN DFPT Γ-point phonons, permittivity and Born charges with their ground state (26 atoms, 32 k-points, further k-points of its own for the field's response): 2.5 min on 16 vCPUs (AMD EPYC).", "pydefect, finite-size charge corrections, 30 runs: 2 to 7 s each on 4 vCPUs, summing to 76 s.", "Its runs, timed or not, include those on the perfect crystal, and the semilocal search for the defect's structures."]}}